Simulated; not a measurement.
{"formula": "CaGeS2", "space_group": "P2_1/m", "property": "Bader charges", "method": {"name": "r²SCAN+rVV10, with Bader's analysis of the density", "program": "our DFT code", "known_error": "In our tests on over 100 crystals, our DFT code's and VASP's mean charges of an element differed by 0.01 e in the median, and by about 0.3 e at most, in perchlorates, where our DFT code's match a calculation with all the electrons."}, "notes": ["Sites are numbered by element in the order of the structure's list, and are given only where an element's atoms differ by 0.05 e or more.", "A Bader charge is not an oxidation state: in a salt it's usually smaller, and in an alloy it also counts how the atoms share the space.", "Our own script averages the atoms' charges, and gives any maximum of the density on a bond between two like atoms of a non-metal or metalloid to those atoms.", "The remaining notes are on the crystal's structure and ground state.", "The gap in r²SCAN+rVV10 is typically 20 to 30% too narrow, by our tests."], "caution": "The crystal's structure or ground state is in some doubt; see the notes after the results.", "structure": {"cell": {"a": 4.049, "b": 3.877, "c": 11.181, "beta": 89.63}, "sites": [["Ca", "2e", 0.2482, 0.25, 0.372], ["Ge", "2e", 0.2186, 0.25, 0.8754], ["S", "2e", 0.1681, 0.25, 0.1236], ["S", "2e", 0.2499, 0.25, 0.6283]], "relaxed_in": "r²SCAN+rVV10", "starting_structure": "a calculated one from the Open Quantum Materials Database"}, "values": {"mean_charges_e": {"Ca": 1.5, "Ge": 0.88, "S": -1.19}, "charges_of_unlike_sites_e": {"S1": -0.98, "S2": -1.4}, "mean_basin_volumes_Å3": {"Ca": 13.1, "Ge": 18.2, "S": 28.2}}, "ground_state": {"method": "r²SCAN+rVV10", "program": "our DFT code", "energy_above_hull_meV_per_atom": 97, "magnetic_order": "none"}, "notes_on_the_results": {"notes": ["The remaining notes are on the crystal's structure and ground state.", "The crystal's relaxation moved far from the starting structure.", "The crystal's strongest bonds, judged by their lengths, formed layers before its relaxation, and now form a three-dimensional network."]}, "run_times": {"this_property": ["Our DFT code, r²SCAN+rVV10 single point with Bader charges (8 atoms, 224 k-points): 31 s on 4 vCPUs (Intel Xeon)."]}}